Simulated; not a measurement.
{"formula": "Cs2Mg(H2P2O7)2·2H2O", "space_group": "P-1", "property": "orbital make-up of the electronic states", "method": {"name": "r²SCAN, with Löwdin's projections of the states", "program": "our DFT code", "known_error": "In our tests on 61 crystals, our DFT code and VASP agreed within 0.05 eV on a centre and 1 point on a share nine times in ten, but another choice of orbitals often changes a share by 10 to 60% of itself, and typically moves a centre by 0.1 eV, or by 0.3 for an early metal's d and 0.7 for a metal's p."}, "notes": ["Our DFT code projects the states on free atoms' orbitals, made orthogonal by Löwdin's method, and our own script averages over energy, so counts and shares are approximate.", "A shell's centre is the mean energy of the middle 80% of its filled states, over all its element's atoms, and its marks are the means around their 10% and 90% points. Its count includes its share of the bonds, so a formally empty shell has one too.", "What a shell has below the lowest energy that is counted, as in the 2s bands of N, O and F, is left out, so its count can be short.", "Energies are from the valence-band top, and states are counted down to −12 eV, or −17 for Cs 5p. A shell may have gaps between its marks, so its centre is a mean and needn't be a level. Weight in a distant band can pull a mark far out, and the centre too.", "The shares of the highest filled and the lowest empty state are means over any states that are degenerate with them. Those within 0.3 eV can differ, since a flatter band nearby can outweigh that state.", "The empty d shell of Cs isn't projected on, so the other atoms' shares take in part of that weight.", "These states are calculated without spin–orbit coupling, which would split Cs 5p.", "The remaining notes are on the crystal's structure and ground state.", "The gap in r²SCAN is typically 20 to 30% too narrow, by our tests."], "caution": "Some of these results are doubtful; see the notes after them.", "values": {"filled_shells": {"Cs 5p": {"electrons_per_atom": 6.0, "centre_eV": -5.39, "lower_mark_eV": -5.8, "upper_mark_eV": -4.3}, "H 1s": {"electrons_per_atom": 0.4, "centre_eV": -6.88, "lower_mark_eV": -8.8, "upper_mark_eV": -4.0}, "P 3p": {"electrons_per_atom": 1.1, "centre_eV": -5.1, "lower_mark_eV": -8.7, "upper_mark_eV": -2.1}, "O 2p": {"electrons_per_atom": 5.1, "centre_eV": -2.75, "lower_mark_eV": -7.0, "upper_mark_eV": -0.5}}, "shares_within_0.3_eV_of_the_valence_band_top_percent": {"O 2p": 98, "the rest": 1}, "shares_within_0.3_eV_of_the_conduction_band_bottom_percent": {"H 1s": 9, "O 2p": 3, "the rest": 87}, "shares_of_the_highest_filled_state_percent": {"O 2p": 98, "the rest": 1}, "shares_of_the_lowest_empty_state_percent": {"H 1s": 9, "O 2p": 2, "the rest": 89}}, "structure": {"cell": {"a": 7.057, "b": 7.459, "c": 7.98, "alpha": 83.64, "beta": 68.87, "gamma": 87.53}, "sites": [["Cs", "2i", 0.4099, 0.795, 0.2207], ["Mg", "1a", 0, 0, 0], ["H", "2i", 0.1164, 0.1952, 0.6553], ["H", "2i", 0.1271, 0.3226, 0.7971], ["H", "2i", 0.2224, 0.471, 0.0489], ["H", "2i", 0.3995, 0.2498, 0.4041], ["P", "2i", 0.1277, 0.2457, 0.2612], ["P", "2i", 0.2732, 0.6958, 0.7532], ["O", "2i", 0.0797, 0.2054, 0.784], ["O", "2i", 0.1136, 0.7233, 0.6482], ["O", "2i", 0.1665, 0.1219, 0.1162], ["O", "2i", 0.1977, 0.1819, 0.4144], ["O", "2i", 0.2228, 0.4356, 0.1764], ["O", "2i", 0.2374, 0.5095, 0.854], ["O", "2i", 0.2557, 0.8487, 0.8651], ["O", "2i", 0.473, 0.7031, 0.5839]], "relaxed_in": "r²SCAN", "starting_structure": "a measured one from the Crystallography Open Database"}, "ground_state": {"method": "r²SCAN", "program": "our DFT code", "energy_above_hull_meV_per_atom": 0, "magnetic_order": "none"}, "notes_on_the_results": {"notes": ["The highest energy at which Cs 5p holds most of the states is −5.10 eV, with no empty range between that and the next filled states.", "The rest of the states lies in shells that aren't named, such as most elements' outer s, or in no orbital, as between the atoms. At the conduction-band bottom it is so large that the named shells are a poor description. Most metals' empty p shells aren't projected on, so their neighbours' counts and shares take in part of that weight."]}, "run_times": {"this_property": ["Our DFT code, r²SCAN single point with density of states (31 atoms, 4×4×4 k-mesh, 576-point k-mesh for the density of states): 93 s on 16 vCPUs (AMD EPYC)."]}}